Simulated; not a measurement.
{"formula": "Ca2Ir3PtGe4", "space_group": "P-4m2", "property": "electric field gradients and quadrupole couplings", "method": {"name": "r²SCAN", "program": "dft", "known_error": "These runs use's own PAW data, which differ from the ground state's."}, "notes": ["The gradients are for atoms at rest. Vzz is the tensor's principal value of largest size. A coupling is the size of eQVzz/h, for the isotope's tabulated quadrupole moment Q (Stone, IAEA, INDC(NDS)-0833, 2021). A site's number counts its element's sites in the structure's order.", "Spin–orbit coupling is left out, which can move the gradients at and beside Ir and Pt. In our tests it moved some heavy elements' by next to nothing, and Bi's in Bi₂Se₃ by over half.", "We haven't compared a gradient at Pt with measurement, so the known error doesn't cover it."], "caution": "Some of these results are doubtful; see the notes after them.", "values": {"sites": {"Ca": {"Vzz_1e21_V_per_m2": 1.35, "asymmetry": 0.16, "isotope": "43Ca", "quadrupole_coupling_size_MHz": 1.34, "highest_NQR_line_MHz": 0.286}, "Ir1": {"Vzz_1e21_V_per_m2": 1.7, "asymmetry": 0.0, "Vzz_axis": "along c", "isotope": "191Ir", "quadrupole_coupling_size_MHz": 33.5, "highest_NQR_line_MHz": 16.8}, "Ir2": {"Vzz_1e21_V_per_m2": -12.2, "asymmetry": 0.1, "Vzz_axis": "along c (towards a neighbouring Ge)", "isotope": "191Ir", "quadrupole_coupling_size_MHz": 241, "highest_NQR_line_MHz": 121}, "Pt": {"Vzz_1e21_V_per_m2": 9.43, "asymmetry": 0.0}, "Ge1": {"Vzz_1e21_V_per_m2": -5.72, "asymmetry": 0.0, "isotope": "73Ge", "quadrupole_coupling_size_MHz": 27.1, "highest_NQR_line_MHz": 4.52}, "Ge2": {"Vzz_1e21_V_per_m2": -5.94, "asymmetry": 0.0, "isotope": "73Ge", "quadrupole_coupling_size_MHz": 28.1, "highest_NQR_line_MHz": 4.69}, "Ge3": {"Vzz_1e21_V_per_m2": -7.26, "asymmetry": 0.59, "isotope": "73Ge", "quadrupole_coupling_size_MHz": 34.4, "highest_NQR_line_MHz": 5.57}}}, "structure": {"cell": {"a": 4.174, "c": 10.369}, "sites": [["Ca", "2g", 0, 0.5, 0.2534], ["Ir", "1a", 0, 0, 0], ["Ir", "2g", 0, 0.5, 0.6289], ["Pt", "1b", 0.5, 0.5, 0], ["Ge", "1c", 0.5, 0.5, 0.5], ["Ge", "1d", 0, 0, 0.5], ["Ge", "2g", 0, 0.5, 0.8645]], "relaxed_in": "r²SCAN", "starting_structure": "a calculated one from the Alexandria database"}, "ground_state": {"method": "r²SCAN", "program": "dft", "energy_above_hull_meV_per_atom": 58, "magnetic_order": "none"}, "notes_on_the_results": {"notes": ["By Löwdin's projections in the DFT code, Ir1's d orbitals hold 8.12 electrons, and dxy + dx²−y² − (dxz + dyz)/2 − dz² is −0.18, with z along the axis of Vzz; Ir2's d orbitals hold 8.18 electrons, and dxy + dx²−y² − (dxz + dyz)/2 − dz² is +0.01, with z along the axis of Vzz. These counts move charge from anions to cations, so they compare only between sites with like neighbours, and to about 0.03 electron. A positive imbalance makes Vzz more positive, but uneven p orbitals, which aren't counted, often outweigh it.", "The gradient at Pt is what is left of large parts that cancel.", "The gradient at Ir1 and Ir2 is less sure than the known error says.", "At Ca, Pt, Ge1, Ge2 and Ge3, a coarser mesh of k-points may change the gradient by up to a quarter, or by 0.04 × 10²¹ V/m² where it is small."]}, "run_times": {"this_property": ["r²SCAN single point with electric field gradients (10 atoms, 2,250 k-points): 2.8 min on 4 vCPUs (Intel Xeon).", "r²SCAN single point with electric field gradients on a coarser k-mesh as a check (10 atoms, 1,014 k-points): 2.1 min on 4 vCPUs (Intel Xeon).", "r²SCAN single point (10 atoms, 486 k-points): 46 s on 4 vCPUs (AMD EPYC).", "Together these used 23 vCPU-minutes."]}}